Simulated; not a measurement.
{"molecule": "TaCl2(OH)", "what": "How dichloro(hydroxo)tantalum ionises, takes up an electron and breaks into ions, in the gas", "formula": "HCl2OTa", "ligands": {"OH": "hydroxo"}, "about": "Each species is calculated as one molecule in vacuum, in its lowest form found. Molecules are chosen to fill series, and some have never been made.", "series": ["The ions of MCl2(OH), in the gas", "The ions of TaCl2X, in the gas", "The ions of TaClₙ(OH), in the gas", "The ions of TaCl₃₋ₙ(OH)ₙ, in the gas", "Ions by the loss of Cl from MCl2(OH), in the gas", "Ions by the loss of Cl from TaCl2X, in the gas", "Ions by the loss of Cl from TaClₙ(OH), in the gas", "Ions by the loss of OH from MCl2(OH), in the gas", "Ions by the loss of X from TaCl2X, in the gas", "Ions by the loss of OH from TaClₙ(OH), in the gas"], "method": {"program": "PySCF 2.15.1, with density fitting. Our own code converges most of its orbitals, by direct minimisation, moves the atoms, and does some of its sums in a faster order.", "structures": "Relaxed in ωB97X-D3(BJ) and def2-TZVP (def2-SVP on C and H past 12 atoms), with core potentials beyond Kr, and with diffuse s and p functions for an anion. Differences of its forces gave the harmonic vibrations. Hirshfeld's charges and spins rest on spherical, spin-restricted Hartree–Fock atoms in their ground configurations, with fractional fillings.", "search": "A neutral's shapes, conformers and spins were searched with the learned potential OrbMol-v2, and then with DFT. Each ion was relaxed in its likely spins, first in def2-SVP, from the neutral's structure, from forms that the potential proposed and, with up to 8 atoms, from stretched and bent ones. It's the lowest form that any start reached, even if its bonds changed. Other isomers weren't searched for, and may lie lower. For TaCl2(OH)⁻, a low form with other bonds that the search had passed over was then tried in ωB97M-V. Whatever its spin, such a further form is given only if, with the shared terms, it's over 0.05 eV below the first in ωB97M-V, and below it in another functional too.", "energies": "Differences of single points on those structures, with all electrons and scalar relativity (X2C), in x2c-TZVPPall with diffuse s, p and d functions (on H, x2c-TZVPall with a diffuse s). Each electronic state is the lowest found in ωB97X-D3(BJ), and the other methods start from it. Open shells are unrestricted, and so is a singlet where that was found to lower it. The main method is ωB97M-V, whose VV10 term is added after convergence, and B2GP-PLYP is a double hybrid. Each species has the spin that is lowest in ωB97M-V, unless all three other functionals put another lower. PBE0, and r²SCAN more so, tend to spread a hole or an extra electron too widely, which makes such ions too stable. An anion counts only if it holds its electron, in ωB97M-V and at its own structure, since the energy of one that doesn't depends on the basis.", "CCSD(T)": "On BHandHLYP's determinant of the same state, in x2c-QZVPPall with diffuse s to f functions (on H, x2c-TZVPPall with diffuse s and p). The empty orbitals are cut to the natural ones with fillings over about 10⁻⁴, and MP2 adds the rest. The valence is correlated, with the outer core of groups 1 to 12 and the filled d shell of groups 13 and 14. It isn't extrapolated to a complete basis.", "shared_terms": "Every method's value includes the same spin–orbit shift, from two-component X2C with Boettger's screening, in a split-valence basis, with 30% exact and 70% non-collinear Slater exchange, whose spin part is scaled where a transition metal's spin would otherwise change. In tests that scaling itself lowered a state by up to 0.14 eV (2% of an ionisation energy), and which states had it isn't recorded. The shift can also miss much of a degenerate level's lowering, which matters most in small radicals of heavy metals. Adiabatic values and thresholds are for 0 K, with the same unscaled zero-point energies. Vertical ones have none. An affinity is positive where the anion lies below the neutral.", "neutrals_whose_search_was_refined_in_PBE0-D3(BJ)_in_dft": ["TaCl2", "OH"]}, "checks_against_measurements": ["On 24 measured vertical ionisation energies of transition metals' compounds (d⁰ and d¹⁰ halides and oxides, metallocenes and two carbonyls), ωB97M-V is off by a mean of 0.22 eV (2.3%), which passes the limit of 5% that was set beforehand, as do its trends. It had no case like this one, so this counts as unchecked.", "On 23 measured adiabatic ionisation energies of transition metals' compounds (small oxides, carbonyls, Cp compounds and three monofluorides), ωB97M-V is off by a mean of 0.22 eV (2.9%), which passes the limit of 5% that was set beforehand, as do its trends. It had no case like this one, so this counts as unchecked.", "On 36 measured adiabatic electron affinities of transition metals' compounds (mostly oxides and carbonyls, with only two halides), ωB97M-V is off by a mean of 0.20 eV (9.8%), which passes the limit of 12% that was set beforehand, as do its trends. It had no case like this one, so this counts as unchecked.", "On 14 measured vertical detachment energies (two thirds of them of metal halides' closed-shell anions), ωB97M-V is off by a mean of 0.13 eV (2.7%), but that is too few to judge. It gave no value for 1 more. Its mean signed error is -2.0%, and its largest is 0.22 eV. Its differences between related molecules are 17% off, and 5 of the 5 that are clearly not zero have the right sign. The other methods' mean errors are PBE0-D3(BJ) 11.1% on 14, r²SCAN-D4 15.0% on 14, B2GP-PLYP-D3(BJ) 5.4% on 14, CCSD(T) 1.2% on 14.", "On 16 measured thresholds of dissociative ionisation (of halomethanes, three hydrides and three carbonyls), ωB97M-V is off by a mean of 0.25 eV (2.1%), which passes the limit of 3% that was set beforehand, as do its trends. It had no case like this one, so this counts as unchecked.", "Vertical affinities and the other thresholds have no check of their own."], "check_of_the_search": "120 of these molecules, of up to 25 atoms, were drawn at random and calculated again from other starts, with twice the search. Of 63 main-group ones, 59 kept their ionisation energies and adiabatic affinity within 0.05 eV (about 0.5% of an ionisation energy), and in 1 a value changed by over 0.2 eV or only one search found the ion. Of 57 with a transition metal, 54 kept their ionisation energies and adiabatic affinity within 0.05 eV (about 0.5% of an ionisation energy), and in none a value changed by over 0.2 eV or only one search found the ion.", "check_in_a_second_code": "Psi4 1.11 repeated ωB97M-V's single points for 56 small molecules drawn at random, from its own first guess and with no search for the electronic state. Of 99 adiabatic ionisation energies and affinities, 88 agree within 0.02 eV (about 0.2% of an ionisation energy, or 1% of an affinity), and 9 differ by over 0.1 eV. In 8 of those Psi4's total energies are the higher, as they would be if it stopped in a higher state. The median difference is 0.3 meV. ", "doubts": ["Some of these results are doubtful; see the notes after them."], "ionisation": {"vertical_ionisation_energy": {"eV": {"ωB97M-V": 7.37, "PBE0-D3(BJ)": 7.21, "r²SCAN-D4": 7.16, "B2GP-PLYP-D3(BJ)": 7.18, "CCSD(T)": 7.26}, "agreement": "They agree on its sign, and span 0.21 eV (3% of ωB97M-V's).", "of_which_eV": {"spin–orbit": 0.11}}, "adiabatic_ionisation_energy": {"eV": {"ωB97M-V": 7.26, "PBE0-D3(BJ)": 7.09, "r²SCAN-D4": 7.06, "B2GP-PLYP-D3(BJ)": 7.09, "CCSD(T)": 7.18}, "agreement": "They agree on its sign, and span 0.20 eV (3% of ωB97M-V's).", "of_which_eV": {"zero-point": 0.03, "spin–orbit": 0.1}}, "the_ion's_relaxation_from_the_neutral's_structure_in_ωB97M-V_eV": -0.13, "the_orbital_that_is_emptied_in_ωB97M-V": {"percent_on": {"Ta 5d": 68, "Ta 6s": 28}, "rms_radius_Å": 1.5, "note": "One of the two states is a broken-symmetry singlet, which can make this orbital too local.", "without_that_electron_it_is_a": "doublet"}}, "attachment": {"vertical_electron_affinity": {"eV": {"ωB97M-V": 0.55, "PBE0-D3(BJ)": 0.62, "r²SCAN-D4": 0.51, "B2GP-PLYP-D3(BJ)": 0.65, "CCSD(T)": 0.69}, "agreement": "They agree on its sign, and span 0.18 eV (33% of ωB97M-V's).", "of_which_eV": {"spin–orbit": -0.08}}, "adiabatic_electron_affinity": {"the_ion_is": "rearranged", "eV": {"ωB97M-V": 0.88, "PBE0-D3(BJ)": 0.92, "r²SCAN-D4": 0.87, "B2GP-PLYP-D3(BJ)": 0.97, "CCSD(T)": 1.03}, "agreement": "They agree on its sign, and span 0.16 eV (18% of ωB97M-V's).", "of_which_eV": {"zero-point": 0.03, "spin–orbit": -0.07}}, "anion's_vertical_detachment_energy": {"the_ion_is": "rearranged", "eV": {"ωB97M-V": 1.34, "PBE0-D3(BJ)": 1.35, "r²SCAN-D4": 1.24, "B2GP-PLYP-D3(BJ)": 1.42, "CCSD(T)": 1.47}, "agreement": "They agree on its sign, and span 0.23 eV (17% of ωB97M-V's).", "of_which_eV": {"spin–orbit": -0.09}}, "the_ion's_relaxation_from_the_neutral's_structure_in_ωB97M-V_eV": -0.29, "the_extra_electron's_orbital_in_the_relaxed_anion_in_ωB97M-V": {"percent_on": {"Ta 5d": 80, "Cl 3p": 9, "Ta 6s": 6, "beyond the free atoms' filled and partly filled shells": 5}, "rms_radius_Å": 1.6, "note": "One of the two states is a broken-symmetry singlet, which can make this orbital too local.", "without_that_electron_it_is_a": "singlet"}, "notes": ["TaCl2(OH)⁻ has 1 new Ta–H contact at a bonding distance (2.27 Å).", "A spectrum is unlikely to show the adiabatic value, since that form is so unlike the neutral, and a barrier may lie between them.", "In ωB97M-V a doublet form of TaCl2(OH)⁻ with the neutral's bonds lies 0.09 eV higher at 0 K, and gives an affinity of 0.79 eV."]}, "breaking": {"a_threshold_is": "The least energy that an electron has to bring, for two parts at rest in their lowest forms. An ion can appear later than that, since no barrier or rate of breaking is calculated, and attachment happens only at the molecule's resonances, which aren't calculated either. A negative threshold means that the step gives out energy. To break a bond into neutrals or an ion pair, an electron usually has to excite the molecule first, which can take several eV more than the energy given. Only the breaks that are listed were calculated, and another, such as one within a ligand or the loss of H2 or HX, may need less.", "breaks": [{"parts": [{"species": "TaCl(OH)", "name": "chloro(hydroxo)tantalum", "spins": {"TaCl(OH)": "quartet", "TaCl(OH)⁺": "triplet", "TaCl(OH)⁻": "triplet"}, "in_ωB97M-V_eV": {"adiabatic ionisation energy": 7.2, "adiabatic electron affinity": 1.23}}, {"species": "Cl", "name": "chlorine atom", "spins": {"Cl": "doublet", "Cl⁺": "triplet", "Cl⁻": "singlet"}, "in_ωB97M-V_eV": {"adiabatic ionisation energy": 12.99, "adiabatic electron affinity": 3.59}}], "thresholds": [{"bond dissociation energy at 0 K": "TaCl2(OH) → TaCl(OH) + Cl", "eV": {"ωB97M-V": 5.06, "PBE0-D3(BJ)": 4.82, "r²SCAN-D4": 4.96, "B2GP-PLYP-D3(BJ)": 4.95, "CCSD(T)": 4.88}, "agreement": "They agree on its sign, and span 0.24 eV (5% of ωB97M-V's).", "of_which_eV": {"zero-point": -0.02, "spin–orbit": 0.08}}, {"dissociative ionisation": "e⁻ + TaCl2(OH) → TaCl(OH)⁺ + Cl + 2 e⁻", "eV": {"ωB97M-V": 12.26, "PBE0-D3(BJ)": 12.09, "r²SCAN-D4": 12.18, "B2GP-PLYP-D3(BJ)": 12.16, "CCSD(T)": 12.2}, "agreement": "They agree on its sign, and span 0.17 eV (1% of ωB97M-V's).", "of_which_eV": {"zero-point": -0.01, "spin–orbit": -0.04}, "dissociation_energy_of_TaCl2(OH)⁺_into_these_in_ωB97M-V_eV": 5.0}, {"dissociative ionisation": "e⁻ + TaCl2(OH) → TaCl(OH) + Cl⁺ + 2 e⁻", "eV": {"ωB97M-V": 18.05, "PBE0-D3(BJ)": 17.79, "r²SCAN-D4": 17.98, "B2GP-PLYP-D3(BJ)": 17.83, "CCSD(T)": 17.78}, "agreement": "They agree on its sign, and span 0.27 eV (1% of ωB97M-V's).", "of_which_eV": {"zero-point": -0.02, "spin–orbit": 0.11}, "dissociation_energy_of_TaCl2(OH)⁺_into_these_in_ωB97M-V_eV": 10.79}, {"dissociative attachment": "e⁻ + TaCl2(OH) → TaCl(OH)⁻ + Cl", "eV": {"ωB97M-V": 3.83, "PBE0-D3(BJ)": 3.9, "r²SCAN-D4": 4.17, "B2GP-PLYP-D3(BJ)": 3.84, "CCSD(T)": 3.7}, "agreement": "They agree on its sign, and span 0.47 eV (12% of ωB97M-V's).", "of_which_eV": {"zero-point": -0.05, "spin–orbit": 0.05}, "dissociation_energy_of_TaCl2(OH)⁻_into_these_in_ωB97M-V_eV": 4.71}, {"dissociative attachment": "e⁻ + TaCl2(OH) → TaCl(OH) + Cl⁻", "eV": {"ωB97M-V": 1.48, "PBE0-D3(BJ)": 1.3, "r²SCAN-D4": 1.39, "B2GP-PLYP-D3(BJ)": 1.44, "CCSD(T)": 1.36}, "agreement": "They agree on its sign, and span 0.18 eV (12% of ωB97M-V's).", "of_which_eV": {"zero-point": -0.02, "spin–orbit": 0.12}, "dissociation_energy_of_TaCl2(OH)⁻_into_these_in_ωB97M-V_eV": 2.36}, {"ion pair": "e⁻ + TaCl2(OH) → TaCl(OH)⁺ + Cl⁻ + e⁻", "eV": {"ωB97M-V": 8.68, "PBE0-D3(BJ)": 8.57, "r²SCAN-D4": 8.61, "B2GP-PLYP-D3(BJ)": 8.65, "CCSD(T)": 8.68}, "agreement": "They agree on its sign, and span 0.11 eV (1% of ωB97M-V's).", "of_which_eV": {"zero-point": -0.01, "spin–orbit": 0.0}}]}, {"parts": [{"species": "TaCl2", "name": "tantalum dichloride", "spins": {"TaCl2": "quartet", "TaCl2⁺": "triplet", "TaCl2⁻": "triplet"}, "in_ωB97M-V_eV": {"adiabatic ionisation energy": 7.72, "adiabatic electron affinity": 1.7}}, {"species": "OH", "name": "hydroxyl radical", "spins": {"OH": "doublet", "OH⁺": "triplet", "OH⁻": "singlet"}, "in_ωB97M-V_eV": {"adiabatic ionisation energy": 12.98, "adiabatic electron affinity": 1.7}}], "thresholds": [{"bond dissociation energy at 0 K": "TaCl2(OH) → TaCl2 + OH", "eV": {"ωB97M-V": 5.56, "PBE0-D3(BJ)": 5.25, "r²SCAN-D4": 5.38, "B2GP-PLYP-D3(BJ)": 5.47, "CCSD(T)": 5.43}, "agreement": "They agree on its sign, and span 0.31 eV (6% of ωB97M-V's).", "of_which_eV": {"zero-point": -0.11, "spin–orbit": 0.14}}, {"dissociative ionisation": "e⁻ + TaCl2(OH) → TaCl2⁺ + OH + 2 e⁻", "eV": {"ωB97M-V": 13.28, "PBE0-D3(BJ)": 13.01, "r²SCAN-D4": 13.08, "B2GP-PLYP-D3(BJ)": 13.18, "CCSD(T)": 13.26}, "agreement": "They agree on its sign, and span 0.27 eV (2% of ωB97M-V's).", "of_which_eV": {"zero-point": -0.1, "spin–orbit": 0.03}, "dissociation_energy_of_TaCl2(OH)⁺_into_these_in_ωB97M-V_eV": 6.02}, {"dissociative ionisation": "e⁻ + TaCl2(OH) → TaCl2 + OH⁺ + 2 e⁻", "eV": {"ωB97M-V": 18.54, "PBE0-D3(BJ)": 18.2, "r²SCAN-D4": 18.38, "B2GP-PLYP-D3(BJ)": 18.4, "CCSD(T)": 18.36}, "agreement": "They agree on its sign, and span 0.34 eV (2% of ωB97M-V's).", "of_which_eV": {"zero-point": -0.15, "spin–orbit": 0.14}, "dissociation_energy_of_TaCl2(OH)⁺_into_these_in_ωB97M-V_eV": 11.28}, {"dissociative attachment": "e⁻ + TaCl2(OH) → TaCl2⁻ + OH", "eV": {"ωB97M-V": 3.86, "PBE0-D3(BJ)": 3.9, "r²SCAN-D4": 4.18, "B2GP-PLYP-D3(BJ)": 3.91, "CCSD(T)": 3.82}, "agreement": "They agree on its sign, and span 0.36 eV (9% of ωB97M-V's).", "of_which_eV": {"zero-point": -0.11, "spin–orbit": 0.08}, "dissociation_energy_of_TaCl2(OH)⁻_into_these_in_ωB97M-V_eV": 4.74}, {"dissociative attachment": "e⁻ + TaCl2(OH) → TaCl2 + OH⁻", "eV": {"ωB97M-V": 3.86, "PBE0-D3(BJ)": 3.67, "r²SCAN-D4": 3.77, "B2GP-PLYP-D3(BJ)": 3.74, "CCSD(T)": 3.65}, "agreement": "They agree on its sign, and span 0.21 eV (5% of ωB97M-V's).", "of_which_eV": {"zero-point": -0.11, "spin–orbit": 0.14}, "dissociation_energy_of_TaCl2(OH)⁻_into_these_in_ωB97M-V_eV": 4.74}, {"ion pair": "e⁻ + TaCl2(OH) → TaCl2⁺ + OH⁻ + e⁻", "eV": {"ωB97M-V": 11.57, "PBE0-D3(BJ)": 11.43, "r²SCAN-D4": 11.46, "B2GP-PLYP-D3(BJ)": 11.44, "CCSD(T)": 11.48}, "agreement": "They agree on its sign, and span 0.14 eV (1% of ωB97M-V's).", "of_which_eV": {"zero-point": -0.1, "spin–orbit": 0.03}}]}], "notes": ["In ωB97M-V the lowest dissociative ionisation here is e⁻ + TaCl2(OH) → TaCl(OH)⁺ + Cl + 2 e⁻, at 12.26 eV. It's the lowest in the other methods too.", "In ωB97M-V the lowest dissociative attachment here is e⁻ + TaCl2(OH) → TaCl(OH) + Cl⁻, at 1.48 eV. It's the lowest in the other methods too."]}, "structures": [{"species": "TaCl2(OH)", "spin": "singlet", "⟨S²⟩_in_ωB97M-V": 0.32, "spins_relaxed": ["singlet", "triplet"], "electronic_energies_of_other_low_spins_over_this_one_eV": {"triplet": {"ωB97M-V": 0.14, "PBE0-D3(BJ)": 0.0, "r²SCAN-D4": 0.06, "B2GP-PLYP-D3(BJ)": 0.09}}, "starts_relaxed": {"by the learned potential": 50, "by DFT": 10}, "in_ωB97X-D3(BJ)": {"parts": [{"part": "Ta", "count": 1, "Hirshfeld_charge_e": 0.4, "Hirshfeld_spin": 0.0}, {"part": "Cl", "count": 2, "distances_Å": {"Ta–Cl": 2.272}, "Hirshfeld_charge_e": -0.15, "Hirshfeld_spin": 0.0}, {"part": "OH", "count": 1, "distances_Å": {"Ta–O": 1.838}, "Hirshfeld_charge_e": -0.09, "Hirshfeld_spin": 0.0}], "angles_degrees": {"Cl–Ta–Cl": [120], "Cl–Ta–O": [120]}, "zero_point_energy_eV": 0.395, "harmonic_wavenumbers_cm⁻¹": "87 104 116 205 279 384 415 784 4003", "atoms_Å": "Ta 0.000 0.000 0.000; Cl -0.685 -2.050 0.700; Cl -1.466 1.733 -0.093; O 1.754 0.261 -0.482; H 2.669 0.381 -0.722"}}, {"species": "TaCl2(OH)⁺", "spin": "doublet", "⟨S²⟩_in_ωB97M-V": 0.75, "starts_relaxed": {"by the learned potential": 22, "by DFT": 7}, "in_ωB97X-D3(BJ)": {"parts": [{"part": "Ta", "count": 1, "Hirshfeld_charge_e": 0.92, "Hirshfeld_spin": 0.98}, {"part": "Cl", "count": 2, "distances_Å": {"Ta–Cl": 2.215}, "Hirshfeld_charge_e": 0.03, "Hirshfeld_spin": 0.01}, {"part": "OH", "count": 1, "distances_Å": {"Ta–O": 1.807}, "Hirshfeld_charge_e": 0.02, "Hirshfeld_spin": 0.01}], "angles_degrees": {"Cl–Ta–Cl": [121], "Cl–Ta–O": [120]}, "zero_point_energy_eV": 0.422, "harmonic_wavenumbers_cm⁻¹": "42 106 153 342 460 482 517 858 3855", "atoms_Å": "Ta 0.000 0.000 0.000; Cl -0.682 1.997 -0.675; Cl -0.912 -0.965 1.773; O 1.327 -0.841 -0.892; H 2.040 -1.284 -1.368"}}, {"species": "TaCl2(OH)⁻", "spin": "doublet", "⟨S²⟩_in_ωB97M-V": 0.76, "spins_relaxed": ["doublet", "quartet"], "electronic_energies_of_other_low_spins_over_this_one_eV": {"quartet": {"ωB97M-V": 0.26, "PBE0-D3(BJ)": 0.09, "r²SCAN-D4": 0.13, "B2GP-PLYP-D3(BJ)": 0.34}}, "starts_relaxed": {"by the learned potential": 44, "by DFT": 14}, "in_ωB97X-D3(BJ)": {"parts": [{"part": "Ta", "count": 1, "Hirshfeld_charge_e": -0.04, "Hirshfeld_spin": 0.89}, {"part": "Cl", "count": 2, "distances_Å": {"Ta–Cl": 2.37}, "Hirshfeld_charge_e": -0.34, "Hirshfeld_spin": 0.06}, {"part": "OH", "count": 1, "distances_Å": {"Ta–O": 1.907}, "Hirshfeld_charge_e": -0.28, "Hirshfeld_spin": 0.0}], "angles_degrees": {"Cl–Ta–Cl": [109], "Cl–Ta–O": [125]}, "zero_point_energy_eV": 0.366, "harmonic_wavenumbers_cm⁻¹": "70 72 115 312 329 347 451 734 3479", "atoms_Å": "Ta 0.000 0.000 0.000; Cl -0.883 -2.004 0.906; Cl -1.661 1.686 0.101; O 1.709 0.177 -0.826; H 2.219 0.457 -0.029"}}], "notes_on_the_results": {"doubts": ["The triplet of TaCl2(OH) lies too close to its singlet to be sure of its spin.", "In ωB97M-V, TaCl2(OH) is a mixture of spins (⟨S²⟩ is 0.32, against 0.00 for a pure singlet), and no energy is corrected for that.", "The methods disagree on the spin of TaCl(OH): the doublet is lower in ωB97M-V, by up to 0.12 eV. The relaxed TaCl(OH) is taken as the quartet in every method.", "The methods disagree on the spin of TaCl(OH)⁻: the singlet is lower in r²SCAN-D4, by up to 0.09 eV. The relaxed TaCl(OH)⁻ is taken as the triplet in every method.", "The methods disagree on the spin of TaCl2: the doublet is lower in ωB97M-V, by up to 0.03 eV. The relaxed TaCl2 is taken as the quartet in every method.", "The methods disagree on the spin of TaCl2⁻: the singlet is lower in r²SCAN-D4, by up to 0.10 eV. The relaxed TaCl2⁻ is taken as the triplet in every method.", "In ωB97M-V, TaCl2(OH) at the anion's structure is a mixture of spins (⟨S²⟩ is 0.49, against 0.00 for a pure singlet), and no energy is corrected for that."]}, "run_times": ["search over shapes, conformers and spins, with the learned potential OrbMol-v2, 2 runs (4 to 5 atoms): 25 to 26 s each on 4 vCPUs (Intel Xeon).", "ωB97X-D3(BJ) relaxations of a neutral species, with its vibrations, and its single points in four functionals and with spin–orbit coupling, and its ions at that structure, its Hartree–Fock orbitals and its dipole in small fields, in PySCF, 5 runs (1 to 5 atoms): 20 to 1,335 s each on 4 vCPUs (AMD EPYC).", "CCSD(T) in a quadruple-zeta basis, in PySCF, 6 runs (5 atoms): 407 to 1,151 s each on 16 vCPUs (AMD EPYC, Intel Xeon).", "search over the ions' shapes, conformers and spins, with the learned potential OrbMol-v2, 3 runs (3 to 5 atoms): 21 to 34 s each on 4 vCPUs (AMD EPYC).", "ωB97X-D3(BJ) relaxations of a cation, with its vibrations, and its single points in four functionals and with spin–orbit coupling, in PySCF, 5 runs (1 to 5 atoms): 14 to 623 s each on 4 vCPUs (AMD EPYC, Intel Xeon).", "ωB97X-D3(BJ) relaxations of an anion, with its vibrations, and its single points in four functionals and with spin–orbit coupling, in PySCF, 6 runs (1 to 5 atoms): 13 to 1,597 s each on 4 vCPUs (AMD EPYC).", "CCSD(T) in a quadruple-zeta basis, in PySCF, 12 runs (3 to 4 atoms): 155 to 447 s each on 8 vCPUs (AMD EPYC, Intel Xeon).", "CCSD(T) in a quadruple-zeta basis, in PySCF, 6 runs (1 to 2 atoms): 6 to 10 s each on 4 vCPUs (AMD EPYC).", "a repeat of two charges' ωB97M-V single points, for the orbital between them, in PySCF, 3 runs (5 atoms): 63 to 68 s each on 4 vCPUs (AMD EPYC)."]}